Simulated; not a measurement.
{"formula": "La2O2(SO4)", "space_group": "C2/c", "property": "point defect", "of": {"defect": "Zr on La's site"}, "method": {"name": "r²SCAN supercell at one k-point, searched from several starting structures in PBEsol, corrected for its size, and set against HSE06's band edges", "program": "VASP 6.6.1, with our DFT code for the band edges and the permittivity, and pydefect 0.10.1 for the correction", "known_error": "Twenty donors' levels were 0.15 eV from measured ones on average, but the seven deeper than 0.1 eV were 0.4 off and the worst 1.4; formation energies were 0.5 eV off for Schottky and Frenkel pairs, nearly all in halides, and a like calculation of neutral oxygen vacancies was 0.8 eV off."}, "notes": ["Charges from +1 to −3 were calculated, in a supercell of 72 atoms whose images lie 9.6 Å apart. There, at one mean-value k-point, away from Γ, VASP relaxed 22 defect structures with PBEsol, and then, with r²SCAN, the best at each charge that the defect held. A relaxation stops, often at its first step in the second functional, once it is predicted to gain under 4 meV more in the first or 8 meV in the second, and that gain is counted. One that runs out of steps may have up to 50 meV left. The size correction (after Kumagai and Oba) uses a static permittivity of 10.3 to 17.3 by axis.", "Only the nearest neighbours are listed, so longer bonds may be left out.", "The remaining notes are on the crystal's structure and ground state.", "The gap in r²SCAN is typically 20 to 30% too narrow, by our tests."], "caution": "Some of these results are doubtful; see the notes after them.", "structure": {"cell": {"a": 14.409, "b": 4.288, "c": 8.389, "beta": 107.05}, "sites": [["La", "8f", 0.1673, 0.0057, 0.0836], ["S", "4e", 0, 0.442, 0.25], ["O", "8f", 0.001, 0.2387, 0.3941], ["O", "8f", 0.0888, 0.3657, 0.7931], ["O", "8f", 0.2473, 0.4869, 0.6236]], "relaxed_in": "r²SCAN", "starting_structure": "a calculated one from the Materials Project"}, "values": {"stable_charges": null, "transition_levels": null, "formation_energy_with_fermi_level_at_valence_band_top_eV": null, "formation_energy_with_fermi_level_in_mid_gap_eV": null}, "ground_state": {"method": "r²SCAN", "program": "our DFT code", "energy_above_hull_meV_per_atom": 0, "magnetic_order": "none"}, "notes_on_the_results": {"notes": ["The band edges are HSE06's, by our DFT code, 6.8 eV apart. Aligned by the mean electrostatic potential, HSE06's valence-band top lies 0.68 eV below r²SCAN's, and its conduction-band bottom 0.79 eV above r²SCAN's, whose gap is 5.33 eV with the supercell's settings. Unless it is said below, a deep level stays put while those edges move, so its depth changes by that edge's shift.", "The defect's levels aren't settled, since at a charge of −3 a run didn't finish or didn't settle.", "The study goes on without counting those runs of the defect, so none of the numbers below is settled. As the Fermi level rises through the gap, the defect's charge goes from +1 to −1, then −2. (+1/−1) lies 4.24 eV above the valence-band top and 2.55 eV below the conduction-band bottom. It takes more than one electron at once (negative U), and there the charge 0 lies 1.15 eV higher. (−1/−2) lies 5.64 eV above the valence-band top and 1.16 eV below the conduction-band bottom. A missing state could only deepen the donor level.", "At a charge of +1, it has 7 O at 2.09 to 3.02 Å, where La had 8 O at 2.38 to 2.84 Å (of which 1 O is now 3.08 Å away), and lies 0.3 Å off the site. At a charge of −1, it has 5 O at 1.95 to 2.16 Å, where La had 8 O at 2.38 to 2.84 Å (of which 4 O are now 3.16 to 3.33 Å away), and lies 0.6 Å off the site, and one O atom has moved 1.2 Å towards the defect's site. At a charge of −2, with one unpaired electron and 64% of the atoms' spin on one Zr, it has 6 O at 1.96 to 2.99 Å, where La had 8 O at 2.38 to 2.84 Å (of which 3 O are now 3.03 to 3.35 Å away), and lies 0.6 Å off the site, and 2 O atoms have moved 0.9 to 1.1 Å off their sites.", "Formation energy, not settled: 1.36 eV with the Fermi level in mid-gap (−2.03 eV at the valence-band top and −1.50 eV at the conduction-band bottom), under the conditions of growth that favour the defect most, with chemical potentials, counted from the elements at 0 K, of −6.84 eV for Zr and −6.74 eV for La, in equilibrium with elemental S, solid La₂(SO₄)₃ (structure by analogy) and solid ZrO₂ from the Materials Project. Where the energy is below zero, the defect would form until it had moved the Fermi level.", "At a charge of −2 the defect can capture a hole from the valence-band top, which frees 5.64 eV. Its luminescence isn't settled, since its levels aren't, so these numbers are only for information. The atoms then move, by 3.7 amu^½ Å in mass-weighted distance, and give 1.01 eV to phonons, so the emission peaks at 4.62 eV. Of that relaxation, 0.31 eV is the correction for the cell's size, mostly for the ions' polarisation beyond it. The motion and its forces are only those within the cell. By the forces that set off that motion, the phonons' mean energy is 60 meV, and so the Huang–Rhys factor is 17. That makes the band 0.58 eV wide at half its height in the cold, and 0.64 eV at 300 K. The two states' parabolas cross 5.3 eV up, which is the classical barrier to capture without light. Any error in HSE06's gap passes into these energies.", "At a charge of −3 at least one starting structure didn't settle, or rearranged the whole cell, and is left out. Where Zr has a partly filled d or f shell, its levels are less sure, since r²SCAN misplaces such a shell. Much of the conduction-band bottom lies on La, whose 4f levels r²SCAN misplaces, so the defect's levels are less sure than usual."]}, "run_times": {"this_property": ["Our DFT code, r²SCAN single point (18 atoms, 36 k-points): 9 s on 4 vCPUs (AMD EPYC).", "Our DFT code, HSE06 single point with band energies (18 atoms, 30 k-points, bands at 3 k-points): 90 s on 16 vCPUs (AMD EPYC).", "Our DFT code, r²SCAN single point with band energies (18 atoms, 80 k-points, bands at 4 k-points): 16 s on 4 vCPUs (AMD EPYC).", "Our DFT code, r²SCAN DFPT Γ-point phonons, permittivity and Born charges with their ground state (18 atoms, 36 k-points, further k-points of its own for the field's response): 34 s on 16 vCPUs (AMD EPYC).", "pydefect, finite-size charge corrections, 25 runs: 2 to 3 s each on 4 vCPUs, summing to 67 s.", "Its runs, timed or not, include those on the perfect crystal, and any on an element, but not those behind its hull of competing phases."]}}